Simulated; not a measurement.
{"formula": "CsAg2Br3", "space_group": "Cmcm", "property": "spin–orbit splittings at the band edges", "method": {"name": "r²SCAN with spin–orbit coupling", "program": "dft", "known_error": "In our tests on 11 semiconductors with no atom heavier than tellurium, r²SCAN's split-off energies were typically 5% under the measured ones (in Carrier and Wei, arXiv:cond-mat/0403409), while its gaps are usually too narrow, and its spin splittings have had only one test against measurement (Sakano et al., arXiv:1205.3005)."}, "notes": ["The bands, and so the gap, were made self-consistent with spin–orbit coupling, with no atom moved.", "The crystal has an inversion, which with time reversal keeps every level twofold, so no band's spins are split.", "The remaining notes are on the crystal's structure and ground state.", "r²SCAN+rVV10 puts Cu's and Ag's filled d levels too high, so such a compound's gap is typically 1 to 2 eV too narrow, and can close."], "caution": "Some of these results are doubtful; see the notes after them.", "structure": {"cell": {"a": 10.456, "b": 12.946, "c": 5.803}, "sites": [["Cs", "4c", 0, 0.1986, 0.25], ["Ag", "8e", 0.322, 0, 0], ["Br", "4c", 0, 0.6171, 0.25], ["Br", "8g", 0.2013, 0.8594, 0.25]], "relaxed_in": "r²SCAN+rVV10", "starting_structure": "a guess, made by putting other elements into another crystal's structure, and relaxing or resizing it with learned potentials"}, "values": {"r²SCAN_gap_without_the_coupling_eV": 2.58, "r²SCAN_gap_with_the_coupling_eV": 2.51, "valence_top_at": "Γ", "conduction_bottom_at": "Γ", "valence_spin_splitting_meV": 0, "valence_spin_splitting_coefficient_α_eV_Å": 0, "conduction_spin_splitting_meV": 0, "conduction_spin_splitting_coefficient_α_eV_Å": 0}, "ground_state": {"method": "r²SCAN+rVV10", "program": "dft", "energy_above_hull_meV_per_atom": 21, "magnetic_order": "none"}, "notes_on_the_results": {"notes": ["Without the coupling, the valence edge at Γ has three levels within 219 meV. With it, the second pair of levels there lies 115 meV lower than the first, and the third 367 meV lower. The closest fit to one threefold level has a split-off energy of 263 meV. That doesn't count as a value, since without the coupling another level lies only 238 meV beyond them, and may be among those pairs.", "Without the coupling, the conduction edge isn't a threefold level that lies clear of the other bands, so it gets no split-off energy."]}, "run_times": {"this_property": ["r²SCAN single point, 2 runs (12 atoms): 10 s (32 k-points) and 22 s (120 k-points) on 4 vCPUs (Intel Xeon).", "r²SCAN single point with band energies, 2 runs (12 atoms, 32 k-points): 12 s (bands at 4 k-points) and 22 s (bands at 33 k-points) on 4 vCPUs (Intel Xeon).", "r²SCAN+SOC single point with band energies (12 atoms, 32 k-points, with a search for the band edges over many further k-points): 16 s on 16 vCPUs (Intel Xeon).", "Together these used 8.7 vCPU-minutes."]}}